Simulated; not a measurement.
{"formula": "Ti3CuZn12", "space_group": "P4/mmm", "property": "orbital make-up of the electronic states", "method": {"name": "r²SCAN, with Löwdin's projections of the states", "program": "our DFT code", "known_error": "In our tests on 61 crystals, our DFT code and VASP agreed within 0.05 eV on a centre and 1 point on a share nine times in ten, but another choice of orbitals often changes a share by 10 to 60% of itself, and typically moves a centre by 0.1 eV, or by 0.3 for an early metal's d and 0.7 for a metal's p."}, "notes": ["Our DFT code projects the states on free atoms' orbitals, made orthogonal by Löwdin's method, and our own script averages over energy, so counts and shares are approximate.", "A shell's centre is the mean energy of the middle 80% of its filled states, over all its element's atoms, and its marks are the means around their 10% and 90% points. Its count includes its share of the bonds, so a formally empty shell has one too.", "In our tests against measurement (in arXiv:1505.05245 and arXiv:2007.11150), r²SCAN put the d states of Zn and Cd 1.6 to 3.2 eV too high.", "Energies are from the Fermi level, and states are counted down to −12 eV, or −17 for Ti 3d and Zn 3d. A shell may have gaps between its marks, so its centre is a mean and needn't be a level. Weight in a distant band can pull a mark far out, and the centre too.", "Densities of states are of both spins, and are converged to about 5%, except beside narrow peaks and in dips. Those at the Fermi level are averaged over about 0.1 eV, so beside a steep edge they take in its tail.", "The rest of the states lies in shells that aren't named, such as most elements' outer s, or in no orbital, as between the atoms. Most metals' empty p shells aren't projected on, so their neighbours' counts and shares take in part of that weight."], "caution": "The crystal's structure or ground state is in some doubt; see the notes after the results.", "structure": {"cell": {"a": 3.931, "c": 14.723}, "sites": [["Ti", "1a", 0, 0, 0], ["Ti", "2g", 0, 0, 0.2587], ["Cu", "1b", 0, 0, 0.5], ["Zn", "1c", 0.5, 0.5, 0], ["Zn", "1d", 0.5, 0.5, 0.5], ["Zn", "2h", 0.5, 0.5, 0.2594], ["Zn", "4i", 0, 0.5, 0.1292], ["Zn", "4i", 0, 0.5, 0.3852]], "relaxed_in": "r²SCAN", "starting_structure": "a calculated one from the Alexandria database"}, "values": {"filled_shells": {"Ti 3d": {"electrons_per_atom": 3.5, "centre_eV": -1.27, "lower_mark_eV": -4.9, "upper_mark_eV": -0.2}, "Cu 3d": {"electrons_per_atom": 9.8, "centre_eV": -3.6, "lower_mark_eV": -4.5, "upper_mark_eV": -2.8}, "Zn 3d": {"electrons_per_atom": 10.0, "centre_eV": -7.46, "lower_mark_eV": -8.2, "upper_mark_eV": -6.8}}, "states_at_the_fermi_level_per_eV_per_atom": 0.43, "mean_states_per_eV_per_atom_in_ranges_from_the_fermi_level": {"−1.5 to 0 eV": 0.52, "−0.3 to 0 eV": 0.48, "0 to 0.3 eV": 0.43, "0 to 1.5 eV": 0.38}, "shares_at_the_fermi_level_percent": {"Ti 3d": 67, "Zn 3d": 2, "Cu 3d": 1, "the rest": 30}, "states_at_the_fermi_level_per_eV_per_atom_of_its_element": {"Ti 3d": 1.54, "Cu 3d": 0.063, "Zn 3d": 0.012}}, "ground_state": {"method": "r²SCAN", "program": "our DFT code", "energy_above_hull_meV_per_atom": 13, "magnetic_order": "antiferromagnetic", "kind_of_order_is_decided_in_this_method": false}, "notes_on_the_results": {"notes": ["Within 1.5 eV of the Fermi level the density of states, per eV and atom and averaged over about 0.1 eV, is highest (0.66) at −0.60 eV. It stays above half of that from −2.43 to +1.03 eV, which reaches beyond those 1.5 eV. Within 1.5 eV of the Fermi level it is lowest (0.25) at +1.20 eV.", "The remaining notes are on the crystal's structure and ground state.", "The magnetic order is undecided, since the lowest states are too close to rank with confidence. Only some starts reach its moments, and DFT often gives such a metal moments that the real one lacks, so this one's may not be real."]}, "run_times": {"this_property": ["Our DFT code, r²SCAN single point with density of states (32 atoms, 7×7×7 k-mesh, 12×12×12 k-mesh for the density of states, spin-polarised): 9.8 min on 16 vCPUs (AMD EPYC)."]}}